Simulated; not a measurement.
{"formula": "ZnGa2O4", "space_group": "Imma", "property": "barrier to an ion's migration", "of": {"ion": "Zn", "charge": 2, "mechanism": "vacancy", "path": "the easiest"}, "method": {"name": "HSE06 in a supercell, on paths from nudged elastic bands in the learned potential PET-MAD", "program": "The DFT code, with UPET 0.3.1 and ASE 3.30 for the paths", "known_error": "In our tests on 21 barriers of charged defects in insulators, nearly all of them vacancies, HSE06 missed the measured one by 0.16 eV on average and was too low in 17, where r²SCAN missed by 0.13 eV."}, "notes": ["The barrier is the least energy, above the lowest form of one isolated vacancy, at which the hops that were found join into an endless path. The energy to make the vacancy, its binding to other defects, and zero-point motion are left out.", "The supercell has 56 atoms and repeats every 8.3 Å, with the crystal's lattice held. The vacancy is made by removing Zn²⁺, against a uniform background charge, so no polaron goes with it. The lattice is r²SCAN's, and HSE06's own could give another barrier. The potential has no notion of charge, so its own energies may be those of another charge.", "The potential's own figures and the size corrections come from structures that the learned potential PET-MAD relaxed and DFT didn't. The potential was trained on r²SCAN, and has no notion of charge.", "Each energy has its own size correction, for the strain between the defect and its periodic copies, which the potential finds in a cell of 224 atoms. By a sum over point charges, the charge's interaction with its copies makes the barrier too high by about 0.6 eV divided by the static permittivity, which wasn't calculated.", "HSE06 samples the supercell's whole zone with one special k-point.", "The search follows a limited number of forms and hops, and can miss a lower path.", "Fixed settings of the search for hops, unless a run says otherwise: BFGS relaxes the defect's forms to 0.015 eV/Å or for 150 steps, whichever comes first. Each hop is first relaxed halfway along, in up to 5 of the roomiest ways past the atoms in between. Only hops that may bear on a barrier, and a few more, get a band, by one of those ways. Another way gets one only if its middle lies below that band's top, so a lower way can be missed. A band starts with 5 to 9 images between its ends, and has springs of 1 eV/Å² and the improved tangent. FIRE moves it to 0.3 eV/Å or for 25 steps, and then, with its top image climbing and looser limits for the others, to 0.04 eV/Å or for 80 steps. A band that passes a resting place is split there. A top image that hasn't settled is then moved on its own, by BFGS. A hop is given up if its ends relax to other places, if over 0.12 eV/Å is left on its top image, or if an atom jumps over 2.2 Å between images. In a larger cell BFGS relaxes each form and saddle to 0.01 eV/Å or for 110 steps, with a saddle kept from moving along its unstable mode, or along its band if none is found. It counts as lost there if its fastest atom's distance to one of its 4 nearest neighbours changes by over 0.3 Å. Any band still running 120 minutes into the search is stopped, and so is any relaxation at 180 minutes.", "Fixed settings of the denser bands in PET-MAD: up to 12 hops that still have no saddle, and may decide the easiest path or the barrier that was asked for, get such bands from two starts, and keep the lower. Those have 7 to 35 images between their ends, whatever number the run has set, and springs of 5 eV/Å². FIRE moves them whole for up to 250 steps, and only then do their top images climb, by BFGS. They are given up 220 minutes into the search, and in this potential the search's other two limits on time are 180 minutes longer than usual.", "Fixed settings of DFT's correction of a hop: it takes up to 10 quasi-Newton steps, which start from the potential's force constants and move no atom over 0.2 Å. They end once the next is predicted to change the energy by under 0.02 eV, or 0.06 after the last that is allowed, and that change is added. A saddle whose first forces reach 0.15 eV/Å (rms) is also tested by a step off it, if any step is left. HSE06 takes its own such steps after the semilocal functional's, from that one's geometry and force constants wherever it has settled the cell.", "The remaining notes are on the crystal's structure and ground state.", "The gap of an oxide of Zn, Cd, In or tetravalent Sn in r²SCAN is often half the real one."], "caution": "Some of these results are doubtful; see the notes after them.", "structure": {"cell": {"a": 5.811, "b": 5.934, "c": 8.328}, "sites": [["Zn", "4c", 0.25, 0.25, 0.25], ["Ga", "4a", 0, 0, 0], ["Ga", "4e", 0, 0.25, 0.6347], ["O", "8h", 0, 0.005, 0.2354], ["O", "8i", 0.2352, 0.25, 0.9979]], "relaxed_in": "r²SCAN", "starting_structure": "a guess, made by putting other elements into another crystal's structure, and relaxing or resizing it with learned potentials"}, "values": {"barrier_eV": 0.45, "path_crosses_the_crystal": "along a", "hops_calculated_in_DFT": [{"between": "two Zn sites", "length_Å": 2.91, "direction": "along a", "saddle_above_the_lowest_form_eV": 0.45}], "neighbours_of_the_moving_ion": {"at_the_limiting_saddle": "3 O at 1.84 to 1.95 Å", "nearest_other_atom_there": "O at 2.40 Å", "nearest_O_there_had_they_not_moved": "1.65 to 1.91 Å", "nearest_O_when_it_is_on_its_lattice_site": "6 at 2.06 to 2.10 Å"}, "size_correction_in_the_barrier_eV": -0.03, "by_the_learned_potential_alone": {"barrier_eV": 0.43, "energies_along_the_limiting_hop_without_size_correction_eV": [0.0, 0.09, 0.33, 0.46, 0.41, 0.45, 0.33, 0.09, 0.0], "limiting_hop_bows_by_Å": 0.6}}, "ground_state": {"method": "r²SCAN", "program": "dft", "energy_above_hull_meV_per_atom": 57, "magnetic_order": "none"}, "notes_on_the_results": {"notes": ["In the potential, and before any correction for the cell's size, the limiting hop has a resting place on the way, 0.05 eV below the saddle.", "For comparison, r²SCAN by the DFT code puts the limiting saddle 0.45 eV above the same form of the vacancy, with the same correction for the cell's size, where HSE06 has 0.45.", "On the vacancy and the saddle as r²SCAN had relaxed them, HSE06 found forces of 0.05 and 0.05 eV/Å (rms), for which the change from relaxing, under 0.02 eV, was only estimated.", "Of 2 candidate hops, the potential has a finished band for each. With no correction for the cell's size, it has the limiting hop's top at 0.46 eV. The lowest hop that this calculation left to the potential is one of 5.11 Å along ⟨011⟩, with its top at 3.79 eV.", "HSE06's barrier was sought only for the easiest path. In the semilocal functional, the easiest path takes 0.45 eV, and joining hops into one network in all three directions takes 3.96 eV, by a calculation that rests partly on structures which only the potential relaxed.", "In the supercell the potential has 0.46 eV for the saddle that limits its own easiest path, and on the same structures, with no atom moved, a second potential, PET-OMat, has 0.46 eV.", "The remaining notes are on the crystal's structure and ground state.", "The crystal lies 57 meV per atom above another structure of this formula, one from the Materials Project in space group Fd-3m."]}, "run_times": {"this_property": ["HSE06 single point, 3 runs: from 13 s (14 atoms, 48 k-points) to 25 s (55 atoms, 1 k-point, charged cell) on 16 vCPUs (AMD EPYC), summing to 60 s.", "r²SCAN single point (14 atoms, 48 k-points): 7 s on 4 vCPUs (AMD EPYC).", "The learned potential PET-MAD, relaxations and nudged elastic bands for a vacancy's hops, then single points of the smaller cell in PET-OMat (55 atoms, at least 2 paths, minima and saddles relaxed again with 223 atoms): 2.2 min on 16 vCPUs (AMD EPYC).", "The learned potential PET-MAD, finite-difference Hessian to precondition DFT's steps, 2 runs (55 atoms): 33 s each on 4 vCPUs (Intel Xeon).", "r²SCAN single point, 7 runs (55 atoms, 1 k-point, charged cell): 10 to 13 s each on 4 vCPUs (AMD EPYC), summing to 82 s.", "Together these used 61 vCPU-minutes."]}}